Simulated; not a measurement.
{"formula": "KTl2SbBr6", "space_group": "R3", "property": "orbital make-up of the electronic states", "method": {"name": "r²SCAN+rVV10, with Löwdin's projections of the states", "program": "our DFT code", "known_error": "In our tests on 61 crystals, our DFT code and VASP agreed within 0.05 eV on a centre and 1 point on a share nine times in ten, but another choice of orbitals often changes a share by 10 to 60% of itself, and typically moves a centre by 0.1 eV, or by 0.3 for an early metal's d and 0.7 for a metal's p."}, "notes": ["Our DFT code projects the states on free atoms' orbitals, made orthogonal by Löwdin's method, and our own script averages over energy, so counts and shares are approximate.", "A shell's centre is the mean energy of the middle 80% of its filled states, over all its element's atoms, and its marks are the means around their 10% and 90% points. Its count includes its share of the bonds, so a formally empty shell has one too.", "Energies are from the valence-band top, and states are counted down to −17 eV. A shell may have gaps between its marks, so its centre is a mean and needn't be a level. Weight in a distant band can pull a mark far out, and the centre too.", "The shares of the highest filled and the lowest empty state are means over any states that are degenerate with them. Those within 0.3 eV can differ, since a flatter band nearby can outweigh that state.", "The rest of the states lies in shells that aren't named, such as most elements' outer s, or in no orbital, as between the atoms. Most metals' empty p shells aren't projected on, so their neighbours' counts and shares take in part of that weight.", "These states are calculated without spin–orbit coupling, which would split Br 4p, Sb 5p and Tl 6p.", "The remaining notes are on the crystal's structure and ground state.", "Without spin–orbit coupling, the gap in r²SCAN+rVV10 of a halide of Tl or Pb is typically about 10% too narrow.", "With spin–orbit coupling a gap in r²SCAN+rVV10 is usually too narrow, so it needn't be nearer the real one than the gap without."], "caution": "The crystal's structure or ground state is in some doubt; see the notes after the results.", "structure": {"cell": {"a": 8.205, "c": 18.648}, "sites": [["K", "3a", 0, 0, 0], ["Tl", "3a", 0, 0, 0.224], ["Tl", "3a", 0, 0, 0.7414], ["Sb", "3a", 0, 0, 0.5139], ["Br", "9b", 0.0226, 0.7445, 0.6058], ["Br", "9b", 0.0713, 0.3459, 0.1019]], "relaxed_in": "r²SCAN+rVV10", "starting_structure": "a calculated one from the Alexandria database"}, "values": {"filled_shells": {"K 3p": {"electrons_per_atom": 6.0, "centre_eV": -12.5, "lower_mark_eV": -12.6, "upper_mark_eV": -12.5}, "Tl 6s": {"electrons_per_atom": 2.0, "centre_eV": -3.63, "lower_mark_eV": -4.6, "upper_mark_eV": -0.6}, "Tl 6p": {"electrons_per_atom": 0.8, "centre_eV": null, "lower_mark_eV": null, "upper_mark_eV": -1.3}, "Sb 5s": {"electrons_per_atom": 2.0, "centre_eV": -7.37, "lower_mark_eV": -11.1, "upper_mark_eV": -0.1}, "Sb 5p": {"electrons_per_atom": 2.1, "centre_eV": null, "lower_mark_eV": null, "upper_mark_eV": -3.3}, "Br 4p": {"electrons_per_atom": 5.4, "centre_eV": -1.76, "lower_mark_eV": -3.7, "upper_mark_eV": -0.7}}, "shares_within_0.3_eV_of_the_valence_band_top_percent": {"Br 4p": 77, "Sb 5s": 18, "Tl 6s": 2, "Tl 6p": 1, "the rest": 1}, "shares_within_0.3_eV_of_the_conduction_band_bottom_percent": {"Sb 5p": 48, "Br 4p": 20, "Tl 6p": 19, "the rest": 13}, "shares_of_the_highest_filled_state_percent": {"Br 4p": 76, "Sb 5s": 19, "Tl 6s": 3, "Tl 6p": 1, "the rest": 1}, "shares_of_the_lowest_empty_state_percent": {"Sb 5p": 41, "Tl 6p": 27, "Br 4p": 15, "Tl 6s": 1, "the rest": 15}}, "ground_state": {"method": "r²SCAN+rVV10", "program": "our DFT code", "energy_above_hull_meV_per_atom": 51, "magnetic_order": "none"}, "notes_on_the_results": {"notes": ["Part of Tl 6p lies far down, among the s bands, which pull its lower mark down to −14.3 eV, and can pull its centre too, which comes out at −3.90 eV, so neither is given as a value.", "Part of Sb 5p lies far down, among the s bands, which pull its lower mark down to −12.4 eV, and can pull its centre too, which comes out at −4.26 eV, so neither is given as a value.", "The highest energy at which K 3p holds most of the states is −12.46 eV, and the next band begins 2.30 eV above that.", "The remaining notes are on the crystal's structure and ground state.", "The crystal's relaxation moved far from the starting structure."]}, "run_times": {"this_property": ["Our DFT code, r²SCAN+rVV10 single point with density of states (10 atoms, 4×4×4 k-mesh, 9×9×9 k-mesh for the density of states): 36 s on 16 vCPUs (Intel Xeon)."]}}